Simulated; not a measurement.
{"material": "amorphous Si₀.₆Ge₀.₄O₂ on monolayer MoS₂", "family": "amorphous insulators on monolayer channels", "design": {"channel": "MoS2", "host": "Si", "guest": "Ge", "share": 0.4, "nitrogen": 0}, "what": "one periodic stack of amorphous Si₀.₆Ge₀.₄O₂ and monolayer MoS₂, with two interfaces", "formula": "Mo12Ge17H8O88S24Si25", "method": "A stack is periodic, with one perfect trigonal prismatic sheet of 12 formula units between the two faces of a film of the insulator. The film was melted and quenched alone by the learned potential PET-MAD, with every mass set to 25 u, and four hydrogens on each face, which extra anions balance (two H₂O in an oxide). Restraints kept it within 21 Å, the anions apart, and each hydrogen on an anion near its face. That potential, with D3's dispersion, laid the sheet on the film and set the stack's height. Then r²SCAN+rVV10 relaxed its atoms for up to about eight steps at Γ, and r²SCAN at one other k-point lined up the sheet and the film's middle by the potentials at their atoms. The insulator's edges are medians over 6 cells of the glass alone, which PET-MAD quenched and r²SCAN relaxed. They are from PBE0 with 1/ε∞ of exact exchange, in one snapshot of PET-MAD's zero-point and 300 K vibrations. The sheet is cut from the 2H crystal, as r²SCAN+rVV10 relaxes that. Its edges are the free sheet's in HSE06, each moved as spin–orbit coupling moves r²SCAN's. The code is our DFT code, but for the crystal, the spin–orbit shifts and the glass's ε∞, which are VASP's.", "check_against_measurements": {"summary": "This method failed its check, against 20 barriers for holes by photoemission on MoS₂ and WS₂ of one or more layers. A change of insulator was 1.31 eV off (root mean square), where 0.5 was allowed and predicting no change gives 1.28. The values were 1.0 eV off, and the worst, one each of TiO₂ and ZnO, 2.5 eV. Three changes of channel on silica were 0.95 eV off, against 0.57. Six conduction edges by internal photoemission were from 0.4 eV too low to 1.4 eV too high. These figures are from before hydrogen was tethered to the anions in the melt. The channel's gap, which the barrier for electrons subtracts, is unchecked, as are the density, the permittivity and the bonds.", "properties": {}}, "caveats": ["The barriers rest on the dipoles of the film's faces, which the potential and the assumed amount of hydrogen set, and the standard errors leave that out. The potential feels no long-range field, and nothing keeps a film unpolarised. So a stack's barriers are for the film's middle, between faces whose own can differ by 2 eV. An insulator that is grown on a sheet may meet it quite differently, and its screening of the sheet's gap isn't included.", "A stack has a gap if r²SCAN gives it over 0.3 eV at its one k-point. The others are averaged in, and the mean is unsound if they are the majority.", "By our own rule, a cell is partly crystallised if its cations' strongest Bragg peak is over half a perfect crystal's. Glassy ones have 0.15 to 0.4 of it, and some lie between.", "The hybrid's gaps of these glasses can miss those of real films by about 2 eV either way. Silica's is 9.9 eV against a measured 8.9 (Afanas'ev and Stesmans, 2000).", "The quick quench leaves defects in some films, such as molecules of water, or silicon with under four anions."], "against_photoemission": "This very pair wasn't compared. In the check's SiO₂ on monolayer MoS₂, the insulator's conduction edge over the channel's valence edge is 1.41 eV above one group's measured value. In the check's SiO₂ on multilayer MoS₂, the insulator's conduction edge over the channel's valence edge is 0.97 eV above one group's measured value. This design may miss by another amount.", "this_stack": {"electron_barrier_ev": 3.687, "hole_barrier_ev": 2.767, "r2scan_gap_at_one_k_point_ev": 0.061}, "mean_of_all_stacks": {"electron_barrier_ev": 2.723, "hole_barrier_ev": 3.731, "percent_with_a_gap": 62.5}, "partly_crystallised": false, "strongest_bragg_peak_of_the_cations": 0.216, "closest_pair_across_without_hydrogen": {"atoms": "S–Ge", "angstrom": 2.65}, "hydrogens_on_no_anion": 0, "oxygens_with_two_or_more_hydrogens": 0, "silicons_with_under_four_anions": 0, "quench_ps": 14.7, "structure_from_learned_potential": {"lattice_angstrom": [[11.0, 0.0, 0.0], [-5.5, 9.526, 0.0], [0.0, 0.0, 26.777]], "sites_fractional": [["Mo", 0.1872, 0.7005, 0.0631], ["S", 0.8534, 0.3668, 0.0051], ["S", 0.8534, 0.3674, 0.1216], ["Mo", 0.3543, 0.0348, 0.062], ["S", 0.0201, 0.6999, 0.005], ["S", 0.0203, 0.7011, 0.121], ["Mo", 0.1877, 0.2029, 0.061], ["S", 0.8537, 0.8686, 0.0055], ["S", 0.8535, 0.8669, 0.1208], ["Mo", 0.3543, 0.5347, 0.0624], ["S", 0.018, 0.2004, 0.0049], ["S", 0.0215, 0.2009, 0.1206], ["Mo", 0.5204, 0.8675, 0.0629], ["S", 0.1869, 0.5343, 0.0049], ["S", 0.1891, 0.5347, 0.1208], ["Mo", 0.5207, 0.3675, 0.0626], ["S", 0.187, 0.034, 0.0037], ["S", 0.1876, 0.0392, 0.1182], ["Mo", 0.6862, 0.6999, 0.0628], ["S", 0.3558, 0.3698, 0.0039], ["S", 0.353, 0.3677, 0.1202], ["Mo", 0.8521, 0.034, 0.0633], ["S", 0.5205, 0.7016, 0.0047], ["S", 0.5198, 0.7008, 0.1208], ["Mo", 0.6868, 0.2007, 0.0631], ["S", 0.3538, 0.8665, 0.0047], ["S", 0.3537, 0.8683, 0.1207], ["Mo", 0.8534, 0.5332, 0.0632], ["S", 0.522, 0.2015, 0.0044], ["S", 0.5198, 0.2008, 0.1208], ["Mo", 0.0207, 0.8677, 0.0625], ["S", 0.6878, 0.534, 0.0048], ["S", 0.6867, 0.5339, 0.1212], ["Mo", 0.0204, 0.3677, 0.0631], ["S", 0.6862, 0.0342, 0.0051], ["S", 0.686, 0.0343, 0.1213], ["O", 0.4521, 0.3319, 0.601], ["Ge", 0.0355, 0.34, 0.9134], ["Si", 0.7836, 0.2833, 0.4475], ["O", 0.9565, 0.75, 0.751], ["Si", 0.2249, 0.7869, 0.3837], ["Si", 0.3355, 0.5898, 0.53], ["Ge", 0.3447, 0.8758, 0.4926], ["Si", 0.1222, 0.8135, 0.7583], ["Ge", 0.928, 0.0994, 0.2634], ["Si", 0.4225, 0.759, 0.8251], ["O", 0.6547, 0.0338, 0.5893], ["O", 0.3379, 0.7366, 0.525], ["O", 0.2613, 0.5003, 0.2844], ["O", 0.4469, 0.6031, 0.3722], ["O", 0.5491, 0.7313, 0.8373], ["O", 0.7425, 0.0062, 0.259], ["O", 0.7174, 0.5419, 0.7222], ["O", 0.6148, 0.4692, 0.5233], ["Si", 0.35, 0.5925, 0.6424], ["O", 0.4044, 0.5004, 0.673], ["O", 0.7167, 0.519, 0.6116], ["O", 0.1883, 0.9801, 0.7624], ["O", 0.8996, 0.189, 0.8817], ["O", 0.1565, 0.0782, 0.3805], ["Ge", 0.5369, 0.0875, 0.5714], ["O", 0.7165, 0.1252, 0.426], ["O", 0.0664, 0.9442, 0.591], ["O", 0.6996, 0.3073, 0.3297], ["O", 0.4998, 0.0266, 0.5088], ["O", 0.675, 0.9313, 0.3529], ["O", 0.9712, 0.1022, 0.3259], ["O", 0.3393, 0.8515, 0.4286], ["O", 0.6742, 0.1285, 0.7753], ["O", 0.8532, 0.5114, 0.801], ["Ge", 0.085, 0.4406, 0.2661], ["Ge", 0.0187, 0.4382, 0.5228], ["Si", 0.862, 0.7235, 0.312], ["O", 0.0712, 0.5798, 0.4816], ["O", 0.0664, 0.0864, 0.8627], ["O", 0.8429, 0.5906, 0.4633], ["O", 0.1921, 0.0586, 0.2857], ["O", 0.7326, 0.7234, 0.9005], ["Si", 0.7738, 0.0441, 0.6267], ["O", 0.8885, 0.763, 0.6567], ["Ge", 0.3695, 0.6436, 0.3229], ["Si", 0.967, 0.5739, 0.4377], ["O", 0.18, 0.4485, 0.5324], ["O", 0.2011, 0.3715, 0.8833], ["O", 0.1048, 0.2899, 0.7099], ["O", 0.033, 0.516, 0.8794], ["O", 0.3591, 0.222, 0.7008], ["O", 0.709, 0.6866, 0.2911], ["O", 0.0739, 0.5421, 0.2179], ["Ge", 0.8088, 0.5833, 0.6655], ["O", 0.4929, 0.7833, 0.2854], ["Si", 0.9301, 0.0943, 0.8419], ["O", 0.8106, 0.446, 0.244], ["O", 0.4444, 0.956, 0.7327], ["Si", 0.3554, 0.7904, 0.7199], ["O", 0.4223, 0.1785, 0.3395], ["Si", 0.6134, 0.9443, 0.3], ["O", 0.9868, 0.0064, 0.2258], ["O", 0.6019, 0.5332, 0.4293], ["O", 0.6244, 0.2346, 0.6753], ["Ge", 0.3602, 0.3306, 0.6531], ["O", 0.7341, 0.6709, 0.807], ["O", 0.965, 0.1731, 0.7891], ["O", 0.3718, 0.0222, 0.6013], ["Ge", 0.0624, 0.5747, 0.6264], ["O", 0.3698, 0.7085, 0.7684], ["O", 0.0647, 0.7055, 0.4028], ["O", 0.8742, 0.2893, 0.4976], ["O", 0.9565, 0.4703, 0.5778], ["O", 0.9807, 0.7887, 0.2681], ["Ge", 0.3203, 0.1569, 0.7606], ["O", 0.4045, 0.6028, 0.5853], ["Ge", 0.5252, 0.6386, 0.4313], ["O", 0.1955, 0.7645, 0.7157], ["Si", 0.6052, 0.395, 0.5768], ["O", 0.1963, 0.2621, 0.6247], ["Si", 0.9436, 0.9125, 0.632], ["O", 0.414, 0.569, 0.4828], ["Si", 0.0844, 0.9429, 0.2467], ["O", 0.6352, 0.2681, 0.5666], ["O", 0.1601, 0.7487, 0.6085], ["O", 0.0877, 0.452, 0.7844], ["O", 0.5405, 0.2402, 0.248], ["O", 0.6595, 0.3224, 0.456], ["O", 0.5419, 0.0405, 0.3032], ["O", 0.9164, 0.8458, 0.3547], ["O", 0.6276, 0.8198, 0.4468], ["O", 0.811, 0.9233, 0.6097], ["O", 0.2447, 0.9109, 0.3476], ["O", 0.2813, 0.2664, 0.7962], ["O", 0.4503, 0.1468, 0.796], ["O", 0.9447, 0.5476, 0.6738], ["Ge", 0.7135, 0.1783, 0.7102], ["O", 0.3061, 0.664, 0.8679], ["Ge", 0.2314, 0.2398, 0.8593], ["O", 0.9284, 0.192, 0.626], ["Si", 0.676, 0.4764, 0.4679], ["Si", 0.9883, 0.0102, 0.37], ["Si", 0.7085, 0.7684, 0.8452], ["O", 0.9071, 0.0227, 0.4188], ["O", 0.0152, 0.2689, 0.2402], ["O", 0.2499, 0.6802, 0.3509], ["Ge", 0.7301, 0.977, 0.4139], ["O", 0.1832, 0.9223, 0.2061], ["Si", 0.2585, 0.0617, 0.34], ["O", 0.8499, 0.5811, 0.3326], ["Si", 0.5095, 0.0395, 0.7851], ["Ge", 0.0239, 0.5495, 0.8137], ["O", 0.2048, 0.8947, 0.5145], ["Si", 0.8333, 0.4424, 0.3024], ["Si", 0.0572, 0.1987, 0.6586], ["O", 0.8048, 0.9353, 0.8368], ["O", 0.4653, 0.9234, 0.8299], ["O", 0.0139, 0.0377, 0.6735], ["O", 0.8979, 0.4161, 0.4136], ["Si", 0.813, 0.6165, 0.771], ["O", 0.3591, 0.2277, 0.8944], ["Si", 0.0088, 0.3052, 0.7523], ["O", 0.8855, 0.3103, 0.7236], ["O", 0.9752, 0.4315, 0.3146], ["O", 0.1792, 0.5198, 0.6444], ["O", 0.4062, 0.7431, 0.6709], ["Ge", 0.1991, 0.9054, 0.5798], ["O", 0.133, 0.7332, 0.8091], ["O", 0.7227, 0.0323, 0.6843], ["Si", 0.5524, 0.1945, 0.3046], ["H", 0.972, 0.5179, 0.2216], ["H", 0.2804, 0.9941, 0.2091], ["H", 0.6995, 0.7496, 0.2688], ["H", 0.6347, 0.3198, 0.2378], ["H", 0.4165, 0.2085, 0.8719], ["H", 0.7594, 0.7921, 0.9265], ["H", 0.3055, 0.5763, 0.8741], ["H", 0.1306, 0.5904, 0.8868]]}, "structure_after_r2scan": {"lattice_angstrom": [[11.0, 0.0, 0.0], [-5.5, 9.526, 0.0], [0.0, 0.0, 26.777]], "sites_fractional": [["Mo", 0.2216, 0.7348, 0.0566], ["S", 0.8909, 0.4008, 0.9986], ["S", 0.8879, 0.4016, 0.1159], ["Mo", 0.3886, 0.0693, 0.0557], ["S", 0.0553, 0.7348, 0.9981], ["S", 0.0548, 0.735, 0.1148], ["Mo", 0.2232, 0.2372, 0.0549], ["S", 0.8891, 0.9025, 0.9987], ["S", 0.8888, 0.9018, 0.1145], ["Mo", 0.3884, 0.569, 0.0562], ["S", 0.0535, 0.2383, 0.9991], ["S", 0.0565, 0.2347, 0.1151], ["Mo", 0.5551, 0.902, 0.0569], ["S", 0.2194, 0.5665, 0.9985], ["S", 0.2234, 0.5695, 0.1154], ["Mo", 0.5554, 0.402, 0.0563], ["S", 0.2216, 0.0677, 0.9974], ["S", 0.2229, 0.0727, 0.1127], ["Mo", 0.7219, 0.7347, 0.0565], ["S", 0.3913, 0.4046, 0.9976], ["S", 0.388, 0.4017, 0.1144], ["Mo", 0.8877, 0.0689, 0.0565], ["S", 0.5553, 0.736, 0.9983], ["S", 0.5551, 0.7347, 0.1148], ["Mo", 0.7224, 0.2355, 0.0566], ["S", 0.3885, 0.9011, 0.9983], ["S", 0.3879, 0.9029, 0.1146], ["Mo", 0.8888, 0.5681, 0.0566], ["S", 0.5563, 0.236, 0.9979], ["S", 0.555, 0.2352, 0.1146], ["Mo", 0.056, 0.9019, 0.0562], ["S", 0.7224, 0.5678, 0.9987], ["S", 0.7219, 0.5682, 0.1149], ["Mo", 0.0551, 0.4023, 0.0578], ["S", 0.7201, 0.0676, 0.9985], ["S", 0.7222, 0.0689, 0.1153], ["O", 0.4389, 0.3188, 0.6015], ["Ge", 0.0354, 0.3386, 0.9113], ["Si", 0.7736, 0.2745, 0.4487], ["O", 0.9484, 0.736, 0.7538], ["Si", 0.2124, 0.7766, 0.3846], ["Si", 0.325, 0.5786, 0.5329], ["Ge", 0.3289, 0.8593, 0.4943], ["Si", 0.1137, 0.8011, 0.7618], ["Ge", 0.9154, 0.0918, 0.266], ["Si", 0.4167, 0.7535, 0.8296], ["O", 0.6395, 0.0215, 0.5922], ["O", 0.3247, 0.7246, 0.529], ["O", 0.2507, 0.4863, 0.288], ["O", 0.4353, 0.5941, 0.3752], ["O", 0.5431, 0.7265, 0.8437], ["O", 0.73, 0.9962, 0.2616], ["O", 0.7088, 0.5267, 0.7255], ["O", 0.6082, 0.4607, 0.5258], ["Si", 0.3381, 0.5789, 0.645], ["O", 0.3893, 0.4835, 0.6753], ["O", 0.7021, 0.5028, 0.6155], ["O", 0.1784, 0.9675, 0.7658], ["O", 0.8941, 0.1912, 0.8822], ["O", 0.1457, 0.0707, 0.3817], ["Ge", 0.5228, 0.074, 0.5714], ["O", 0.7074, 0.1163, 0.4272], ["O", 0.052, 0.9288, 0.5937], ["O", 0.6893, 0.2994, 0.3292], ["O", 0.4856, 0.0112, 0.5096], ["O", 0.6632, 0.9167, 0.3552], ["O", 0.9612, 0.1001, 0.3284], ["O", 0.3244, 0.834, 0.4305], ["O", 0.664, 0.1156, 0.7787], ["O", 0.8423, 0.5033, 0.8068], ["Ge", 0.0777, 0.4314, 0.2675], ["Ge", 0.0106, 0.4312, 0.5233], ["Si", 0.8575, 0.7203, 0.3088], ["O", 0.0655, 0.5704, 0.481], ["O", 0.0579, 0.0838, 0.8663], ["O", 0.8348, 0.5802, 0.4657], ["O", 0.1838, 0.0518, 0.2869], ["O", 0.7395, 0.7233, 0.9013], ["Si", 0.7602, 0.0321, 0.6287], ["O", 0.8713, 0.7508, 0.6604], ["Ge", 0.3586, 0.6331, 0.3253], ["Si", 0.9575, 0.5643, 0.4385], ["O", 0.169, 0.4378, 0.5354], ["O", 0.1993, 0.3689, 0.8841], ["O", 0.0935, 0.2804, 0.7105], ["O", 0.035, 0.5045, 0.8816], ["O", 0.3442, 0.2049, 0.7007], ["O", 0.7081, 0.6871, 0.2852], ["O", 0.0811, 0.5386, 0.2185], ["Ge", 0.7985, 0.5715, 0.6682], ["O", 0.4807, 0.7722, 0.2875], ["Si", 0.9227, 0.0905, 0.8435], ["O", 0.8006, 0.436, 0.2431], ["O", 0.4339, 0.9435, 0.7358], ["Si", 0.3464, 0.7767, 0.7238], ["O", 0.4124, 0.171, 0.3407], ["Si", 0.6014, 0.9323, 0.3028], ["O", 0.9721, 0.9969, 0.229], ["O", 0.5941, 0.5266, 0.4319], ["O", 0.6118, 0.2223, 0.6804], ["Ge", 0.3462, 0.3162, 0.6532], ["O", 0.7247, 0.6677, 0.8073], ["O", 0.9595, 0.167, 0.7906], ["O", 0.3596, 0.013, 0.6021], ["Ge", 0.0532, 0.5664, 0.6275], ["O", 0.3635, 0.6993, 0.7734], ["O", 0.0511, 0.6953, 0.4028], ["O", 0.8651, 0.282, 0.4987], ["O", 0.9491, 0.4686, 0.5777], ["O", 0.9823, 0.7823, 0.2669], ["Ge", 0.309, 0.1446, 0.7609], ["O", 0.3945, 0.5914, 0.5881], ["Ge", 0.5145, 0.6296, 0.4341], ["O", 0.1858, 0.7485, 0.7203], ["Si", 0.594, 0.3824, 0.5786], ["O", 0.1823, 0.2482, 0.6252], ["Si", 0.9297, 0.8994, 0.6344], ["O", 0.4032, 0.5589, 0.4854], ["Si", 0.0778, 0.9403, 0.2466], ["O", 0.6235, 0.2549, 0.5687], ["O", 0.1543, 0.7436, 0.6144], ["O", 0.0795, 0.4441, 0.7858], ["O", 0.5249, 0.22, 0.2487], ["O", 0.6493, 0.3132, 0.4577], ["O", 0.5305, 0.029, 0.3072], ["O", 0.9088, 0.8414, 0.3518], ["O", 0.614, 0.8106, 0.4496], ["O", 0.7977, 0.9116, 0.6121], ["O", 0.2354, 0.9041, 0.3499], ["O", 0.269, 0.2552, 0.7961], ["O", 0.4401, 0.138, 0.7971], ["O", 0.935, 0.5366, 0.6753], ["Ge", 0.7036, 0.1649, 0.7137], ["O", 0.301, 0.6594, 0.8732], ["Ge", 0.2252, 0.233, 0.8594], ["O", 0.9142, 0.1804, 0.6281], ["Si", 0.6674, 0.4678, 0.47], ["Si", 0.9778, 0.003, 0.3708], ["Si", 0.704, 0.7647, 0.8473], ["O", 0.8947, 0.0082, 0.4201], ["O", 0.0018, 0.26, 0.2413], ["O", 0.2371, 0.6712, 0.3507], ["Ge", 0.7189, 0.9661, 0.416], ["O", 0.177, 0.9346, 0.2025], ["Si", 0.2481, 0.0541, 0.3416], ["O", 0.837, 0.5745, 0.33], ["Si", 0.4988, 0.0296, 0.7877], ["Ge", 0.0138, 0.5392, 0.8155], ["O", 0.1886, 0.8773, 0.5166], ["Si", 0.8222, 0.4345, 0.3021], ["Si", 0.0444, 0.1865, 0.6596], ["O", 0.7961, 0.9328, 0.8394], ["O", 0.4552, 0.9165, 0.8336], ["O", 0.0006, 0.0261, 0.6756], ["O", 0.8864, 0.4067, 0.4141], ["Si", 0.8025, 0.6063, 0.7739], ["O", 0.3545, 0.2244, 0.8942], ["Si", 0.0004, 0.2975, 0.7531], ["O", 0.8734, 0.3014, 0.7268], ["O", 0.9638, 0.4242, 0.3142], ["O", 0.1676, 0.5089, 0.6463], ["O", 0.3967, 0.7278, 0.6752], ["Ge", 0.1867, 0.8931, 0.5818], ["O", 0.1237, 0.7225, 0.8136], ["O", 0.711, 0.0206, 0.6869], ["Si", 0.5407, 0.1822, 0.3063], ["H", 0.9847, 0.5242, 0.2191], ["H", 0.2745, 0.0034, 0.2079], ["H", 0.7017, 0.7557, 0.265], ["H", 0.6153, 0.2989, 0.2371], ["H", 0.4108, 0.203, 0.8718], ["H", 0.796, 0.7996, 0.9237], ["H", 0.3098, 0.5774, 0.8808], ["H", 0.1362, 0.5815, 0.8861]]}, "definitions": "The barrier for holes is the channel's valence edge less the insulator's, and that for electrons is the insulator's conduction edge less the channel's. By our own rule, the glass's valence edge passes over one filled level for every 20 anions, which in oxides usually puts it 0.2 to 0.7 eV under the highest, and with nitrogen can put it further. Its conduction edge passes over up to as many empty levels that are spread over fewer than ten atoms.", "run_times": ["r²SCAN and HSE06 on the channel in our DFT code, 2 runs (3 to 12 atoms): 8 to 30 s each on 16 vCPUs (AMD EPYC, Intel Xeon).", "melt, quench and vibrations of the glass with PET-MAD, 6 runs (114 atoms): 1,279 to 2,424 s each on 4 vCPUs (AMD EPYC, Intel Xeon).", "r²SCAN relaxation of the glass in our DFT code, 6 runs (114 atoms): 92 to 279 s each on 16 vCPUs (AMD EPYC, Intel Xeon).", "levels of the glass in our DFT code, once with HSE06 and twice with dielectric-dependent PBE0, 6 runs (114 atoms): 265 to 495 s each on 16 vCPUs (AMD EPYC, Intel Xeon).", "melt and quench of the film with PET-MAD, 16 runs (138 atoms): 881 to 2,428 s each on 4 vCPUs (AMD EPYC, Intel Xeon).", "relaxation of the sheet on the film with PET-MAD and D3, 16 runs (174 atoms): 375 to 649 s each on 4 vCPUs (AMD EPYC, Intel Xeon).", "r²SCAN+rVV10 relaxation of the stack in our DFT code, 16 runs (174 atoms): 62 to 186 s each on 16 vCPUs (AMD EPYC, Intel Xeon)."]}